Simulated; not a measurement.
{"formula": "Ba2AlBiAs", "space_group": "P2_1/m", "property": "Bader charges", "method": {"name": "r²SCAN+rVV10, with Bader's analysis of the density", "program": "our DFT code", "known_error": "In our tests on over 100 crystals, our DFT code's and VASP's mean charges of an element differed by 0.01 e in the median, and by about 0.3 e at most, in perchlorates, where our DFT code's match a calculation with all the electrons."}, "notes": ["A Bader charge is not an oxidation state: in a salt it's usually smaller, and in an alloy it also counts how the atoms share the space.", "Our own script averages the atoms' charges, and gives any maximum of the density on a bond between two like atoms of a non-metal or metalloid to those atoms.", "Electrons between the atoms, as in an electride, count as an atom's unless the density has a maximum there.", "The values leave out spin–orbit coupling."], "values": {"mean_charges_e": {"Ba": 1.27, "Al": 0.96, "Bi": -1.57, "As": -1.94}, "mean_basin_volumes_Å3": {"Ba": 31.4, "Al": 19.2, "Bi": 56.6, "As": 42.5}}, "structure": {"cell": {"a": 7.767, "b": 4.693, "c": 10.407, "beta": 107.27}, "sites": [["Ba", "2e", 0.2114, 0.25, 0.3976], ["Ba", "2e", 0.2458, 0.25, 0.9803], ["Al", "2e", 0.5169, 0.25, 0.739], ["Bi", "2e", 0.6857, 0.25, 0.2988], ["As", "2e", 0.8339, 0.25, 0.8256]], "relaxed_in": "r²SCAN+rVV10", "starting_structure": "a calculated one from the Alexandria database"}, "ground_state": {"method": "r²SCAN+rVV10", "program": "our DFT code", "energy_above_hull_meV_per_atom": 108, "magnetic_order": "none"}, "run_times": {"this_property": ["Our DFT code, r²SCAN+rVV10 single point with Bader charges (10 atoms, 270 k-points): 19 s on 16 vCPUs (AMD EPYC)."]}}